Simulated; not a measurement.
{"formula": "BaTi(PO4)2", "space_group": "P-3m1", "property": "electric field gradients and quadrupole couplings", "method": {"name": "r²SCAN", "program": "dft", "known_error": "In our tests on 74 crystals, 83 quadrupole couplings of various elements lay typically 10% from the measured ones, and within 25% four times in five, though small ones can be far off."}, "notes": ["The gradients are for atoms at rest. Vzz is the tensor's principal value of largest size. A coupling is the size of eQVzz/h, for the isotope's tabulated quadrupole moment Q (Stone, IAEA, INDC(NDS)-0833, 2021). A site's number counts its element's sites in the structure's order.", "The remaining notes are on the crystal's structure and ground state.", "The gap in r²SCAN is typically 20 to 30% too narrow, by our tests."], "values": {"sites": {"Ba": {"Vzz_1e21_V_per_m2": -0.81, "asymmetry": 0.0, "isotope": "137Ba", "quadrupole_coupling_size_MHz": 4.61, "highest_NQR_line_MHz": 2.3}, "Ti": {"Vzz_1e21_V_per_m2": -0.21, "asymmetry": 0.0, "Vzz_axis": "along c", "isotope": "49Ti", "quadrupole_coupling_size_MHz": 1.23, "highest_NQR_line_MHz": 0.264}, "P": {"Vzz_1e21_V_per_m2": -3.21, "asymmetry": 0.0}, "O1": {"Vzz_1e21_V_per_m2": 7.47, "asymmetry": 0.0, "isotope": "17O", "quadrupole_coupling_size_MHz": 4.63, "highest_NQR_line_MHz": 1.39}, "O2": {"Vzz_1e21_V_per_m2": 9.43, "asymmetry": 0.13, "isotope": "17O", "quadrupole_coupling_size_MHz": 5.84, "highest_NQR_line_MHz": 1.75}}}, "structure": {"cell": {"a": 5.155, "c": 7.361}, "sites": [["Ba", "1a", 0, 0, 0], ["Ti", "1b", 0, 0, 0.5], ["P", "2d", "1/3", "2/3", 0.2683], ["O", "2d", "1/3", "2/3", 0.0636], ["O", "6i", 0.1714, 0.8286, 0.3404]], "relaxed_in": "r²SCAN", "starting_structure": "a calculated one from the Alexandria database"}, "ground_state": {"method": "r²SCAN", "program": "dft", "energy_above_hull_meV_per_atom": 18, "magnetic_order": "none"}, "notes_on_the_results": {"notes": ["The remaining notes are on the crystal's structure and ground state.", "The crystal lies 18 meV per atom above another structure of this formula, one from the Materials Project in space group C2/m."]}, "run_times": {"this_property": ["r²SCAN single point with electric field gradients (12 atoms, 245 k-points): 9 s on 4 vCPUs (AMD EPYC)."]}}